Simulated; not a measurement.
{"formula": "YNi4Ge", "space_group": "Cmmm", "property": "optical response and colour of a metal", "method": {"name": "r²SCAN", "program": "dft", "known_error": "In our tests on 21 metals, its reflectance near 633 nm missed the measured one by 4 percentage points in the median, but by 19 to 28 in copper, TiN and AuAl₂, and in an earlier test by 38 in VN."}, "notes": ["The spectrum is that of independent particles, without local fields or spin–orbit coupling. The free electrons' damping isn't calculated, but taken as 0.1 eV. The transitions between bands are smeared by 0.1 eV, and their lifetimes, which would smooth peaks and dips, are left out.", "A reflectance is a flat surface's at normal incidence, and the colour is that of its mirror reflection in daylight. They and ε are means over polarisations. The film is free-standing and has that mean ε, and the sunlight is AM1.5G. The sphere is far smaller than the wavelength, and a value for a range is a mean over photon energy.", "The lowest plasmon is taken as the first energy at which ε₁ rises through zero with an ε₂ under 2, or under 5 if that zero is sharp. The strongest peak of energy loss can lie far higher. Over 8 eV ε₁ often grazes zero, so the plasmon can be many eV wide, and another zero could have counted. Its energy hasn't been tested against measurement."], "values": {"unscreened_plasma_energy_of_free_electrons_eV": 4.36, "least_unscreened_plasma_energy_over_polarisations_eV": 3.82, "polarisation_of_plasmon_and_onset": "along b", "lowest_plasmon_eV": 16.26, "interband_onset_eV": null, "reflectance_percent": {"450 nm": 51, "550 nm": 60, "633 nm": 63, "650 nm": 63}, "permittivity_at_633_nm": {"ε1": -8.4, "ε2": 17}, "interband_ε2": {"0.5 eV": 100, "0.75 eV": 62, "1 eV": 43, "1.25 eV": 31, "1.5 eV": 22, "2 eV": 17, "3 eV": 8.9, "5 eV": 6.1}, "plasmonic_quality_−ε1/ε2_at_633_nm": 0.48, "colour_CIELAB": {"L*": 82, "a*": 0, "b*": 7, "C*": 7}, "sunlight_absorbed_by_an_opaque_piece_percent": 34, "daylight_through_a_10_nm_film_percent": 29, "width_of_hyperbolic_range_eV": 0.0, "absorption_of_a_small_sphere_in_water_um2_per_um3": {"400 to 700 nm": 23, "700 to 1350 nm": 4.5}, "mean_interband_ε2_from_800_to_2500_nm": 47}, "structure": {"cell": {"a": 5.004, "b": 8.291, "c": 3.969}, "sites": [["Y", "2a", 0, 0, 0], ["Ni", "4f", 0.25, 0.25, 0.5], ["Ni", "4i", 0, 0.3345, 0], ["Ge", "2c", 0.5, 0, 0.5]], "relaxed_in": "r²SCAN", "starting_structure": "a calculated one from the Open Quantum Materials Database"}, "ground_state": {"method": "r²SCAN", "program": "dft", "energy_above_hull_meV_per_atom": 0, "magnetic_order": "none"}, "notes_on_the_results": {"notes": ["The free electrons' plasma energy is 4.36 eV (3.8 along a, 5.0 along b and 4.2 along c). The plasmon is given for light polarised along b, where the crystal conducts best. With the transitions between bands, the lowest plasmon lies at 16.26 eV, where that polarisation's ε₁ rises through zero and ε₂, with the free electrons' part, is 0.89.", "For light polarised along b, the ε₂ of the transitions between bands is already over 1 at 0.3 eV, the lowest energy that is looked at, so no onset is given. A clear window, in which it stays under 1 just above the plasmon, is looked for only where the plasmon lies under 5 eV.", "At 633 nm, depending on the polarisation, it reflects 63% along a, 64% along b and 62% along c, a contrast of 2 points.", "The absorption of a small sphere of it in water has no strong, clear peak between 0.5 and 5 eV, but rises to 67 μm² per μm³ by 5 eV. The sphere's plasmon needs ε₁ near −3.5 and a small ε₂.", "From 3.99 eV to 7.56 eV, ε₁ is negative for one polarisation and positive for another, and that is the widest of several such stretches. But to count as hyperbolic it has to be larger in size than ε₂ in both, and no such range is 0.05 eV wide. Within that stretch it comes nearest at 7.18 eV, where ε is 0.36 + 5.1i along a, −1.6 + 4.4i along b and 1.6 + 4.5i along c."]}, "run_times": {"this_property": ["r²SCAN single point with independent-particle optics (6 atoms, 756 k-points, 103 bands, k·p interpolation between the k-points): 2.2 min on 4 vCPUs (AMD EPYC)."]}}